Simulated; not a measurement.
{"formula": "PdS", "space_group": "P4_2/m", "property": "point defect", "of": {"defect": "As on S's site"}, "method": {"name": "HSE06 supercell at one k-point, with the atoms held where r²SCAN left them after a search in PBEsol, and corrected for its size", "program": "VASP 6.6.1, with our DFT code for the band gap and the permittivities, and pydefect 0.10.1 for the correction", "known_error": "Only two deep acceptors' levels were checked, which were 0.06 and 0.13 eV deeper than measured."}, "notes": ["Only the nearest neighbours are listed, so longer bonds may be left out."], "caution": "Some of these results are doubtful; see the notes after them.", "values": {"host_band_gap_eV": 0.85}, "structure": {"cell": {"a": 6.474, "c": 6.636}, "sites": [["Pd", "2c", 0, 0.5, 0], ["Pd", "2e", 0, 0, 0.25], ["Pd", "4j", 0.4681, 0.2573, 0], ["S", "8k", 0.193, 0.3079, 0.2287]], "relaxed_in": "r²SCAN", "starting_structure": "a measured one from the Crystallography Open Database"}, "ground_state": {"method": "r²SCAN", "program": "our DFT code", "energy_above_hull_meV_per_atom": 0, "magnetic_order": "none"}, "notes_on_the_results": {"notes": ["Charges from +1 to −1 were calculated, in a supercell of 64 atoms whose images lie 11.3 Å apart. There, at one mean-value k-point, away from Γ, VASP relaxed seven defect structures with PBEsol, and then, with r²SCAN, the best at each charge that the defect held. A relaxation stops, often at its first step in the second functional, once it is predicted to gain under 4 meV more in the first or 8 meV in the second, and that gain is counted. One that runs out of steps may have up to 50 meV left. The size correction (after Kumagai and Oba) uses a static permittivity of 18 to 20 by axis, from our DFT code's perturbation theory with r²SCAN. That functional gives this crystal a direct gap of only 0.29 eV, so the permittivity is a rough one, from a coarse k-mesh that avoids the points of high symmetry.", "VASP then ran HSE06 on three of the defect's structures and on the perfect cell, with the atoms held. Those are the states that were stable in r²SCAN or might become so, and the hybrid hasn't tested any other charge. The valence-band top is the perfect cell's highest level, moved by r²SCAN's step from its k-point to the true top, and the gap of 0.9 eV is HSE06's by our DFT code.", "As the Fermi level rises through the gap, the defect's charge goes from +1 to 0, then −1. (+1/0) lies 0.54 eV above the valence-band top and 0.31 eV below the conduction-band bottom. (0/−1) lies 0.66 eV above the valence-band top and 0.19 eV below the conduction-band bottom.", "Counting from the valence-band top, the study from r²SCAN's energies, in the same gap, has (+1/0) at 0.74 eV; (0/−1) at 0.85 eV.", "At a charge of −1, it has 4 Pd at 2.37 to 2.40 Å, where S had 4 Pd at 2.33 to 2.36 Å. At a charge of 0, with one unpaired electron and 56% of the atoms' spin on one As, two Pd and one S, it has 4 Pd at 2.36 to 2.44 Å, where S had 4 Pd at 2.33 to 2.36 Å. At a charge of +1, it has 4 Pd at 2.34 to 2.50 Å, where S had 4 Pd at 2.33 to 2.36 Å, and lies 0.3 Å off the site.", "Not every starting structure settled in the search for a distortion that traps an electron at a charge of +1, so a lower state at a charge of 0 may have been missed.", "The charge 0 is stable by only 0.06 eV, which is within this method's error, so it may not be stable at all.", "The remaining notes are on the crystal's structure and ground state.", "In r²SCAN, a gap as narrow as this crystal's is often half the real one, or less."]}, "run_times": {"this_property": ["Our DFT code, r²SCAN single point (16 atoms, 36 k-points): 7 s on 4 vCPUs (Intel Xeon 6975P-C).", "Our DFT code, HSE06 single point with band energies (16 atoms, 54 k-points, bands at 4 k-points): 82 s on 16 vCPUs (AMD EPYC).", "Our DFT code, HSE06 single point (16 atoms, 54 k-points): 77 s on 16 vCPUs (Intel Xeon).", "Our DFT code, r²SCAN single point with band energies (16 atoms, 5×5×5 k-mesh, bands at 4 k-points): 16 s on 4 vCPUs (Intel Xeon Platinum 8488C).", "Our DFT code, r²SCAN DFPT permittivity and Born charges with their ground state (16 atoms, 32 k-points): 11 min on 4 vCPUs (Intel Xeon Platinum 8488C).", "Our DFT code, r²SCAN DFPT Γ-point phonons with their ground state (16 atoms, 32 k-points): 68 min on 4 vCPUs (Intel Xeon Platinum 8259CL).", "pydefect, finite-size charge corrections, 8 runs: 2 to 3 s each on 4 vCPUs (AMD EPYC), summing to 20 s.", "Its runs, timed or not, include those on the perfect crystal, and the semilocal search for the defect's structures."]}}